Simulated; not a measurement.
{"formula": "Ca2MgCu2", "space_group": "C2/c", "property": "optical response and colour of a metal", "method": {"name": "r²SCAN", "program": "dft", "known_error": "In our tests on 21 metals, its reflectance near 633 nm missed the measured one by 4 percentage points in the median, but by 19 to 28 in copper, TiN and AuAl₂, and in an earlier test by 38 in VN."}, "notes": ["The spectrum is that of independent particles, without local fields or spin–orbit coupling. The free electrons' damping isn't calculated, but taken as 0.1 eV. The transitions between bands are smeared by 0.1 eV, and their lifetimes, which would smooth peaks and dips, are left out.", "A reflectance is a flat surface's at normal incidence, and the colour is that of its mirror reflection in daylight. They and ε are means over polarisations. The film is free-standing and has that mean ε, and the sunlight is AM1.5G. The sphere is far smaller than the wavelength, and a value for a range is a mean over photon energy.", "r²SCAN puts the filled d bands of Cu too high, so any transitions from them begin too low, in a true metal by some tenths of an eV.", "The lowest plasmon is taken as the first energy at which ε₁ rises through zero with an ε₂ under 2, or under 5 if that zero is sharp. The strongest peak of energy loss can lie far higher. Over 8 eV ε₁ often grazes zero, so the plasmon can be many eV wide, and another zero could have counted. Its energy hasn't been tested against measurement."], "structure": {"cell": {"a": 10.325, "b": 5.813, "c": 7.915, "beta": 103.52}, "sites": [["Ca", "8f", 0.1479, 0.1408, 0.1463], ["Mg", "4e", 0, 0.6228, 0.25], ["Cu", "8f", 0.1473, 0.3494, 0.5033]], "relaxed_in": "r²SCAN", "starting_structure": "a calculated one from the Alexandria database"}, "values": {"unscreened_plasma_energy_of_free_electrons_eV": 4.35, "least_unscreened_plasma_energy_over_polarisations_eV": 4.11, "polarisation_of_plasmon_and_onset": "in the direction in which the crystal conducts best", "lowest_plasmon_eV": 10.49, "interband_onset_eV": null, "reflectance_percent": {"450 nm": 66, "550 nm": 77, "633 nm": 79, "650 nm": 80}, "permittivity_at_633_nm": {"ε1": -14, "ε2": 7.0}, "interband_ε2": {"0.5 eV": 118, "0.75 eV": 53, "1 eV": 33, "1.25 eV": 22, "1.5 eV": 13, "2 eV": 6.5, "3 eV": 3.7, "5 eV": 2.3}, "plasmonic_quality_−ε1/ε2_at_633_nm": 1.9, "colour_CIELAB": {"L*": 90, "a*": -3, "b*": 9, "C*": 9}, "sunlight_absorbed_by_an_opaque_piece_percent": 22, "daylight_through_a_10_nm_film_percent": 47, "width_of_hyperbolic_range_eV": 0.0, "absorption_of_a_small_sphere_in_water_um2_per_um3": {"400 to 700 nm": 39, "700 to 1350 nm": 3.2}, "mean_interband_ε2_from_800_to_2500_nm": 41}, "ground_state": {"method": "r²SCAN", "program": "dft", "energy_above_hull_meV_per_atom": 17, "magnetic_order": "none"}, "notes_on_the_results": {"notes": ["The free electrons' plasma energy is 4.35 eV (4.8 at 38° from c, 4.1 along b and 4.1 at 52° from a). The plasmon is given for light polarised in the direction in which the crystal conducts best. That polarisation's ε₁ first rises through zero at 5.32 eV, but with an ε₂ of 2.4 that is too damped to count as a plasmon. With such a loss a zero counts only if its width is under a fifth of its energy, and this one's width is 3.59 eV. The lowest zero that is sharp, or has little loss, is the plasmon at 10.49 eV.", "For light polarised in the direction in which the crystal conducts best, the ε₂ of the transitions between bands is already over 1 at 0.3 eV, the lowest energy that is looked at, so no onset is given. A clear window, in which it stays under 1 just above the plasmon, is looked for only where the plasmon lies under 5 eV.", "At 633 nm, by axis, ε is −16 + 5.2i at 16° from a, −13 + 6.9i at 29° from c and −12 + 9.1i along b. Depending on the polarisation, the reflectance runs from 72 to 87%, a contrast of 14 points by the unrounded values.", "Between 0.5 and 5 eV, a small sphere of it in water absorbs with its most prominent peak at 4.88 eV, where its cross-section for each volume is 127 μm² per μm³ and ε is −2.1 + 3.0i for the polarisation that absorbs most. The sphere's plasmon needs ε₁ near −3.5 and a small ε₂.", "From 5.31 eV to 5.40 eV, ε₁ is negative for one polarisation and positive for another. But to count as hyperbolic it has to be larger in size than ε₂ in both, and no such range is 0.05 eV wide. Within that stretch it comes nearest at 5.36 eV, where ε is −1.2 + 2.3i along b and 0.05 + 2.5i at 28° from a."]}, "run_times": {"this_property": ["r²SCAN single point with independent-particle optics (10 atoms, 288 k-points, 144-point k-mesh for the optics, 155 bands, k·p interpolation between the k-points): 65 s on 16 vCPUs (AMD EPYC)."]}}